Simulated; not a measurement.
{"step": "CH3NH2* → CH3* + NH2*", "face": "CoSi₂(110)", "about": "Part of a network of reactions for the thermal atomic layer deposition of CoSi2 on itself. The slab was cut from the crystal at rev-vdW-DF2's lattice (a = 5.349 Å), and is 7.6 Å thick, with its lowest 60% of atoms held and Co and Si outermost. In rev-vdW-DF2 its surface energy is 16% above that of the lowest face that was tried, (111), at chemical potentials midway between those of the film's equilibria with its two neighbouring solids. In rev-vdW-DF2's tests of this slab with Cl, CO and an adatom, a finer k-mesh than the energies' moved an energy of adsorption by up to 0.03 eV (1.8%), a wider cell (where the site was the same) by 0.02 eV (1.3%), and more held layers by 0.03 eV (1.8%), where the percentages are of those energies' mean size.", "method": "Plane-wave PAW DFT in our DFT code. rev-vdW-DF2 made the structures and vibrations, from starts that learned potentials proposed, and r²SCAN+rVV10, optB88-vdW and RPBE are single points on those structures. optB88-vdW is close kin to rev-vdW-DF2, so their agreement shows little, and RPBE has no dispersion, so it binds large fragments too weakly. A star marks what is adsorbed. Each fragment is alone in its cell on a clean face, where a film that grows is crowded and rough. Energies are electronic, with no zero-point energy unless they say so. The slab is Co30Si60, with its lowest 54 atoms held, in a cell of 1.21 nm² by 25 Å, with a dipole correction. Its k-mesh is 2×2 shifted for structures and 3×3 shifted for energies, which are extrapolated from a Gaussian smearing of 0.2 eV. Each energy had a search for lower electronic states. rev-vdW-DF2's also tested for a magnet, and the other methods have spin only where it found one. Wavenumbers are with the slab held still, so by the reduced mass the stretch of a bond to one of its atoms is too low, by up to about half where that atom is much the lighter. Reactants and products are each at their lowest found, and apart, from runs that aren't among those timed here. Free molecules and solids were relaxed in rev-vdW-DF2 too, in cells and meshes of their own, and each method has one cutoff for them and the slab. Atoms count as bonded within 1.22 times the sum of their covalent radii plus 0.1 Å, and hollows of different stacking aren't told apart.", "search": "The learned potential PET-MAD began 18 scans and 40 guesses with the bonds half made, and refined the lowest, which it also tried at 24 other places. Another learned potential climbed from 32 copies of the lowest tops. DFT tried 3 of the lowest paths, and a lower one may exist. Moves between sites and conformers are taken to be faster than the step. One calculator jumped between all these structures, which is the likely cause of any warning on its trajectory's energy.", "known_errors": ["Against 15 barriers of small molecules on Ru, Rh, Ir and NiAl, derived from measurements (three are those of functionals that match molecular beams, one of them RPBE), the mean absolute error was 0.41 eV (46% of the mean size) in rev-vdW-DF2, 0.50 (55%) in r²SCAN+rVV10, 0.35 (39%) in optB88-vdW and 0.16 (18%) in RPBE. On average rev-vdW-DF2 put the 7 from the gas 0.56 eV (77%) too low, the 5 splittings on the surface 0.29 eV (31%) too low and the 3 recombinations 0.28 eV (22%) too high. In rev-vdW-DF2, 29 differences between them of over 0.2 eV (0.87 on average) were 58% off, and 86% had the right sign. So rev-vdW-DF2 missed our pass mark (0.2 eV and 25%, with differences under 50% off and 85% right in sign). RPBE met it. Trends between faces are barely tested. No measured case had a halogen, a precursor or a large ligand, or was on Mo or a silicide.", "A random 162 steps were searched again on PET-MAD alone, about three times as hard and from another seed. In rev-vdW-DF2 its top was over 0.1 eV lower (about 14% of a typical barrier) in 24, and that much higher in 11. Only 10 of the lower ones were converged saddles that lead to the products, and those were at most 0.5 eV lower.", "As a test of the program alone, VASP made r²SCAN+rVV10 single points on the same structures for 1099 steps of smaller fragments without spin. Its barriers differed from our DFT code's by a mean 0.004 eV (0.6% of their mean size), and by at most 0.03."], "outcome": "The top is a saddle that was converged on DFT's forces, with a negative curvature along its mode. DFT relaxations from its two sides gave the structures before and after it. Those could stop at 0.05 eV/Å, so either may be a shelf and no true minimum.", "top_above_the_reactants_eV": {"rev-vdW-DF2": 1.93, "r²SCAN+rVV10": 1.94, "optB88-vdW": 1.96, "RPBE": 2.1, "range": "0.17 eV, 9% of their mean size (0.03 eV without RPBE)"}, "top_above_the_free_molecule_eV": {"rev-vdW-DF2": 0.72, "r²SCAN+rVV10": 0.6, "optB88-vdW": 0.72, "RPBE": 1.45, "range": "0.85 eV, 97% of their mean size (0.12 eV without RPBE)", "signs": "agree"}, "reaction_energy_eV": {"rev-vdW-DF2": -0.7, "r²SCAN+rVV10": -0.86, "optB88-vdW": -0.71, "RPBE": -0.53, "range": "0.33 eV, 47% of their mean size (0.16 eV without RPBE)", "signs": "agree"}, "rates": {"about": "By transition-state theory, at kT/h over the highest in free energy of the top and the two sides, with no tunnelling, diffusion or count of equivalent paths. Where two fragments meet, a constant is per site, and is to be multiplied by both coverages. The adsorbate's atoms vibrate harmonically on a rigid slab, with imaginary modes and those under 50 cm⁻¹ raised to that, which understates the entropy of what is loosely bound.", "°C": [200, 300, 400], "forward": {"rev-vdW-DF2_zero_point_change_to_the_top_eV": -0.14, "rev-vdW-DF2_prefactor_over_the_top_at_300_°C_per_s": "4.9e+12", "log10_rate_constant_per_s": {"rev-vdW-DF2": [-6.5, -3.1, -0.6], "r²SCAN+rVV10": [-6.5, -3.1, -0.7], "optB88-vdW": [-6.8, -3.4, -0.9], "RPBE": [-8.3, -4.6, -1.9], "range": [1.8, 1.5, 1.3], "range_without_RPBE": [0.3, 0.3, 0.3]}}, "backward": {"rev-vdW-DF2_zero_point_change_to_the_top_eV": -0.02, "rev-vdW-DF2_prefactor_over_the_top_at_300_°C_per_s": "1.2e+13", "log10_rate_constant_per_s": {"rev-vdW-DF2": [-14.8, -9.9, -6.5], "r²SCAN+rVV10": [-16.6, -11.4, -7.7], "optB88-vdW": [-15.3, -10.3, -6.8], "RPBE": [-14.8, -9.9, -6.4], "range": [1.8, 1.5, 1.3], "range_without_RPBE": [1.8, 1.5, 1.2]}}, "from_the_gas": {"about": "Of an ideal gas that is trapped at every collision, and then either leaves or takes this step, on 15 sites a nm².", "collisions_per_site_and_s_at_10_Pa": [14000.0, 13000.0, 12000.0], "log10_chance_per_collision": {"rev-vdW-DF2": [-11.4, -10.0, -8.9], "r²SCAN+rVV10": [-10.1, -8.9, -8.0], "optB88-vdW": [-11.4, -10.0, -9.0], "RPBE": [-19.1, -16.4, -14.4], "range": [9.0, 7.5, 6.4], "range_without_RPBE": [1.3, 1.1, 1.0]}}}, "in_rev-vdW-DF2": {"apart": {"CH3NH2*": "N to 1 Co", "CH3*": "C to 1 Si", "NH2*": "N to 2 Si"}, "along_the_path": {"before": {"eV_against_the_top_on_the_structures_mesh": -1.78, "parting_C1–N5_Å": 1.49, "bonded": "N to 1 Si"}, "top": {"eV_against_the_top_on_the_structures_mesh": 0.0, "parting_C1–N5_Å": 1.96, "bonded": "N to 1 Co and 1 Si"}, "after": {"eV_against_the_top_on_the_structures_mesh": -1.89, "parting_C1–N5_Å": 2.8, "bonded": "C to 1 Co; N to 1 Co and 1 Si"}}, "at_the_top": {"bonds_to_the_slab_Å": {"N5–Si(s)": [1.9], "N5–Co(s)": [2.24]}, "own_bonds_Å": {"C1–H2": 1.09, "C1–H3": 1.09, "C1–H4": 1.09, "N5–H6": 1.03, "N5–H7": 1.03}, "bader_charge_e": -0.3, "bader_charges_e": {"C1": -0.04, "H2": 0.05, "H3": 0.05, "H4": 0.08, "N5": -1.22, "H6": 0.39, "H7": 0.39}, "work_function_eV": {"clean": 5.09, "with_it": 4.26}, "d_band_centre_of_the_bonded_atoms_when_clean_eV": -1.17, "largest_move_of_a_slab_atom_Å": 0.19, "wavenumbers_cm-1": "632i 91 135 157 192 239 395 627 686 840 956 1015 1127 1364 1379 1477 2959 3078 3131 3218 3357", "structure_Å": "C1 0.00 0.00 2.55; H2 -0.54 -0.77 3.11; H3 0.11 0.96 3.06; H4 0.95 -0.36 2.15; N5 -1.57 0.51 1.50; H6 -1.83 1.15 2.27; H7 -2.19 -0.32 1.54; Co(s) 0.15 0.00 0.16; Si(s) -1.70 1.51 -0.11"}}, "notes": ["No barrier was sought between the gas and its adsorbed state."], "run_times": ["a search for a fragment's poses with the learned potential PET-MAD (97 atoms): 193 s on 16 vCPUs (Intel Xeon).", "a search for a step's saddles with the learned potential PET-MAD (97 atoms): 2,970 s on 16 vCPUs (AMD EPYC).", "rev-vdW-DF2 search for a saddle and its ends in our DFT code, with the learned potential PET-MAD choosing the steps (97 atoms): 1,958 s on 16 vCPUs (AMD EPYC).", "rev-vdW-DF2 relaxation of a slab in our DFT code (90 atoms): 25 s on 16 vCPUs (AMD EPYC).", "rev-vdW-DF2 single point on a slab in our DFT code, with a search for lower electronic states, 3 runs (90 to 97 atoms): 59 to 950 s each on 16 vCPUs (AMD EPYC, Intel Xeon).", "r²SCAN+rVV10 single point on a slab in our DFT code, with a search for lower electronic states, 2 runs (90 to 97 atoms): 132 to 248 s each on 16 vCPUs (AMD EPYC, Intel Xeon).", "optB88-vdW single point on a slab in our DFT code, with a search for lower electronic states, 2 runs (90 to 97 atoms): 154 to 173 s each on 16 vCPUs (Intel Xeon).", "RPBE single point on a slab in our DFT code, with a search for lower electronic states, 2 runs (90 to 97 atoms): 38 to 55 s each on 16 vCPUs (AMD EPYC).", "searches for saddles and their ends with a learned potential, and not DFT (97 atoms): 35 s on one shared H100.", "rev-vdW-DF2 force constants of an adsorbate by finite differences in our DFT code, 2 runs (97 atoms): 445 to 773 s each on 16 vCPUs (AMD EPYC, Intel Xeon)."]}